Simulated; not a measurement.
{"formula": "La12Ni5Zn", "space_group": "Immm", "property": "electric field gradients and quadrupole couplings", "method": {"name": "r²SCAN", "program": "our DFT code", "known_error": "In our tests on 74 crystals, 83 quadrupole couplings of various elements lay typically 10% from the measured ones, and within 25% four times in five, though small ones can be far off."}, "notes": ["The gradients are for atoms at rest. Vzz is the tensor's principal value of largest size. A coupling is the size of eQVzz/h, for the isotope's tabulated quadrupole moment Q (Stone, IAEA, INDC(NDS)-0833, 2021). A site's number counts its element's sites in the structure's order."], "caution": "Some of these results are doubtful; see the notes after them.", "structure": {"cell": {"a": 9.675, "b": 10.147, "c": 10.399}, "sites": [["La", "8l", 0, 0.1888, 0.1991], ["La", "8m", 0.3041, 0, 0.3293], ["La", "8n", 0.3062, 0.1748, 0], ["Ni", "2a", 0, 0, 0], ["Ni", "4g", 0, 0.3674, 0], ["Ni", "4j", 0.5, 0, 0.1316], ["Zn", "2c", 0.5, 0.5, 0]], "relaxed_in": "r²SCAN", "starting_structure": "a calculated one from the Alexandria database"}, "values": {"sites": {"La1": {"Vzz_1e21_V_per_m2": -7.83, "asymmetry": 0.72, "Vzz_axis": "at 61° to its shortest bond (to Ni)", "isotope": "139La", "quadrupole_coupling_size_MHz": 39.0, "highest_NQR_line_MHz": 7.9}, "La2": {"Vzz_1e21_V_per_m2": -2.83, "asymmetry": 0.15, "Vzz_axis": "at 20° to its shortest bond (to Ni)", "isotope": "139La", "quadrupole_coupling_size_MHz": 14.1, "highest_NQR_line_MHz": 3.01}, "La3": {"Vzz_1e21_V_per_m2": -5.16, "asymmetry": 0.42, "Vzz_axis": "at 28° to its shortest bond (to Ni)", "isotope": "139La", "quadrupole_coupling_size_MHz": 25.7, "highest_NQR_line_MHz": 5.4}, "Ni1": {"Vzz_1e21_V_per_m2": -9.21, "asymmetry": 0.18, "isotope": "61Ni", "quadrupole_coupling_size_MHz": 36.1, "highest_NQR_line_MHz": 18.1}, "Ni2": {"Vzz_1e21_V_per_m2": 6.43, "asymmetry": 0.53, "isotope": "61Ni", "quadrupole_coupling_size_MHz": 25.2, "highest_NQR_line_MHz": 13.2}, "Ni3": {"Vzz_1e21_V_per_m2": 5.07, "asymmetry": 0.9, "isotope": "61Ni", "quadrupole_coupling_size_MHz": 19.9, "highest_NQR_line_MHz": 11.2}, "Zn": {"Vzz_1e21_V_per_m2": -1.7, "asymmetry": 0.12, "isotope": "67Zn", "quadrupole_coupling_size_MHz": 5.02, "highest_NQR_line_MHz": 1.5}}}, "ground_state": {"method": "r²SCAN", "program": "our DFT code", "energy_above_hull_meV_per_atom": 8, "magnetic_order": "none"}, "notes_on_the_results": {"notes": ["The gradient at Ni1, Ni2 and Ni3 is less sure than the known error says. In our repeats of gradients over 0.3 × 10²¹ V/m² that passed our other checks, our DFT code's and VASP's sizes differed by over a quarter at 17 of 48 sites of Ni and 12 of 44 of Ir, against 4% of all others.", "At Ni1, Ni2, Ni3 and Zn, a coarser mesh of k-points may change the gradient by up to a quarter, or by 0.04 × 10²¹ V/m² where it is small.", "Where the asymmetry is near 1, Vzz's sign and axis say little."]}, "run_times": {"this_property": ["Our DFT code, r²SCAN single point with electric field gradients, 2 runs (18 atoms): 79 s (384 k-points) and 89 s (192 k-points) on 16 vCPUs (Intel Xeon)."]}}